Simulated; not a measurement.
{"defect": "interstitial H", "place": "3.2 Å inside the electrode from interface 1", "stack": "amorphous HfO₂ and amorphous SiO₂ between TiN(001) electrodes with 1.7 more O per nm²", "series": ["Interstitial H, in a stack of amorphous HfO₂ and amorphous SiO₂ between TiN(001) electrodes with 1.7 more O per nm², by its depth"], "model": "The clean cell has 311 atoms and an area of 116 Å², with sides of 10.8 and 10.8 Å. It repeats the electrode and the oxide with no vacuum, so it's a shorted capacitor with two interfaces, whose outer planes of metal are 23.0 Å apart. The amorphous HfO₂ lies at interface 1 and reaches 12.2 Å from it, and the amorphous SiO₂ at interface 2. The electrode is 5 atomic planes of rock-salt TiN(001). It has r²SCAN's lattice. The oxide has 2 O atoms beyond its formula for each interface. So thin a glass lies partly in layers along the electrodes. The clean stack has fields of its own, which a charged defect feels: its bands fall towards the boundary between the oxides from both sides, by about 1.2 eV through the SiO₂. The learned potential PET-MAD melted the oxide and cooled it over 19 ps to its bulk's density, with springs that kept the electrode whole, the silica fully bonded and the layers from mixing. r²SCAN took the lowest of 3 such stacks, tried 56 local disturbances on it (none of the last round lowered it by over 0.06 eV), and relaxed its atoms and period. It is one model, and a real interface has many structures. A barrier comes from a straight line through the oxide's inner potentials, extended towards the metal, though in a glass they can bend. ", "method": "Plane-wave PAW DFT, with waves that fade out about a cutoff of 510 eV and end at 561, a shifted 2×2×1 k-mesh and 0.2 eV of Gaussian smearing, extrapolated to none. The meta-GGA r²SCAN relaxed all the atoms. The screened hybrid HSE06, the meta-GGA LAK and the GGA PBEsol are single points on its structures. Each functional's last run had a search for lower electronic states, and a free spin unless a note says otherwise. A hybrid gives the oxide the widest gap of these, and is the least suited to the metal. The learned potential PET-MAD tried it in 14 voids of this region, and relaxed 26 more starts around the best. r²SCAN relaxed 5 of the resulting forms. Before r²SCAN's lowest form was chosen, another learned potential relaxed 64 distortions of the best so far, and r²SCAN relaxed 3 of the new forms that it gave. The lattice is the clean stack's. Every formation energy includes r²SCAN's step to a 4×4×1 mesh, which is −0.01 eV. The oxide's band edges are its bulk's in the same functional, lined up by the potential at its inner atoms. A glass's lie in the tails of its bands. The cell is neutral, so any charge on the defect comes from the electrodes, whose Fermi level sets it. Every value is for this cell's 8.6 × 10¹³ defects per cm², with no correction to a lone defect. Inside the oxide that density favours smaller charges, lowers a positive defect's levels and raises a negative one's. No value has vibrations or temperature.", "known_errors": "Against 10 measured barriers for electrons, in stacks with stoichiometric interfaces, HSE06 was 1.34 eV off on average (42% of their size), mostly too low. That failed our check, as it did no better between like cases than predicting no change. Against 8 measured barriers for electrons, in stacks with oxidised interfaces, HSE06 was 0.80 eV off on average (25% of their size), mostly too low. That failed our check, as it did no better between like cases than predicting no change. A defect's shift of the barrier had the measured sign in 9 of 9 cases in HSE06, as a median over sites, though 7 of those medians were under 0.1 eV. No formation energy or size of a shift was checked. Where this model's barriers differ from a real gate's, a defect inside the oxide can take another charge there, and its energy differs by about its charge times that. In r²SCAN, doubling the cell's area (at one k-point) lowered the formation energies of charged defects inside the oxide by 0.07 to 0.21 eV in HfO₂ (four cases, averaging 3.5% of their mean size) and by 0.4 to 0.5 eV in SiO₂ (three, 23%). It moved two in amorphous Al₂O₃ by −0.1 and +0.7 eV, the second of which had rebuilt the small cell's glass, and two at an interface by up to 0.06 eV. A harder search, from other random starts, agreed within 0.02 eV in 22 of 23 sampled cases, and lowered one O vacancy in a glass by 1.4 eV (23%). Both used only PET-MAD. Further starts from another learned potential lowered 5 of 50 cases by over 0.1 eV, by a median of 0.4 eV (19%) and up to 4.8, and the method says whether this case had those. No search annealed, so a lower form can still be missed, above all in a glass.", "conventions": "A formation energy exchanges atoms with H₂ molecules. Edges and peaks count from the Fermi level, and the near atoms' places from the defect, with z rising through the oxide from interface 1 to 2. The barrier runs from the Fermi level to the oxide's conduction edge. The bands' shift fades towards a far electrode because the two are shorted. The barrier's shift follows that of the bands back to the nearer interface, and a positive one raises the electrode's effective work function.", "formation_energy_eV": {"HSE06": 2.28, "LAK": 2.4, "r²SCAN": 2.33, "PBEsol": 2.09}, "shift_of_that_barrier_eV": {"HSE06": -0.02, "LAK": -0.02, "r²SCAN": -0.02, "PBEsol": -0.01}, "agreement_of_the_functionals": {"formation_energy": "the same sign in all, with a spread of 0.31 eV, or 14% of its mean size", "shift_of_the_barrier": "within 0.02 eV of zero in all, with a spread of 0.01 eV"}, "relaxed_structure": {"r²SCAN": {"bonds_angstrom": {"H312": {"Ti65": 1.76, "Ti87": 1.76, "Ti86": 1.78, "Ti57": 1.89}}, "largest_move_of_a_host_atom_angstrom": {"within 5 Å": 0.14, "beyond": 0.02}, "near_atoms_angstrom": {"H312": [0.0, 0.0, 0.0], "Ti65": [-0.79, -1.21, -1.0], "Ti87": [-1.19, 0.82, 1.0], "Ti86": [1.22, -0.79, 1.02], "Ti57": [0.87, 1.27, -1.09], "N55": [-1.3, 0.91, -1.14], "N54": [1.35, -0.86, -1.14], "N79": [0.91, 1.34, 1.11], "N83": [-0.87, -1.33, 1.18], "N107": [-1.21, 0.84, 3.1], "N61": [-2.86, -1.65, -1.05], "N106": [1.23, -0.78, 3.14], "Ti117": [-0.81, -1.18, 3.17], "N60": [-0.38, -3.29, -1.06], "N84": [-3.28, 0.43, 1.07], "Ti66": [-3.29, 0.43, -1.03], "N80": [-1.62, 2.91, 1.07]}}}, "other_minima_without_the_electronic_search": {"r²SCAN": [{"eV_higher": 0.03, "bonded_to": "four Ti"}, {"eV_higher": 0.06, "bonded_to": "four Ti"}, {"eV_higher": 0.13, "bonded_to": "three Ti and one N"}, {"eV_higher": 0.18, "bonded_to": "three Ti and one N"}]}, "electrons": {"HSE06": {"oxide_edges_nearest_the_defect_in_the_clean_stack_eV": {"valence": -4.18}, "bader_charges": {"H312": -0.39, "Ti65": 1.8, "Ti87": 1.83, "Ti86": 1.82, "Ti57": 1.84}, "their_changes_from_the_clean_stack": {"Ti65": -0.04, "Ti87": -0.04, "Ti86": -0.03, "Ti57": -0.03}, "spin_on_the_near_atoms_muB": 0.0, "shift_of_the_oxide's_bands_eV_by_distance_from_that_interface": {"5 Å": -0.01, "8 Å": -0.01, "11 Å": -0.02, "15 Å": -0.02, "18 Å": -0.02}}, "LAK": {"oxide_edges_nearest_the_defect_in_the_clean_stack_eV": {"valence": -3.49}, "bader_charges": {"H312": -0.42, "Ti65": 1.84, "Ti87": 1.86, "Ti86": 1.86, "Ti57": 1.86}, "their_changes_from_the_clean_stack": {"Ti65": -0.03, "Ti87": -0.03, "Ti86": -0.02, "Ti57": -0.02}, "spin_on_the_near_atoms_muB": 0.0, "shift_of_the_oxide's_bands_eV_by_distance_from_that_interface": {"5 Å": -0.01, "8 Å": -0.01, "11 Å": -0.02, "15 Å": -0.02, "18 Å": -0.01}}, "r²SCAN": {"oxide_edges_nearest_the_defect_in_the_clean_stack_eV": {"valence": -3.34}, "bader_charges": {"H312": -0.39, "Ti65": 1.77, "Ti87": 1.79, "Ti86": 1.79, "Ti57": 1.8}, "their_changes_from_the_clean_stack": {"Ti65": -0.04, "Ti87": -0.03, "Ti86": -0.02, "Ti57": -0.03}, "spin_on_the_near_atoms_muB": 0.0, "shift_of_the_oxide's_bands_eV_by_distance_from_that_interface": {"5 Å": -0.01, "8 Å": -0.01, "11 Å": -0.02, "15 Å": -0.02, "18 Å": -0.01}}, "PBEsol": {"oxide_edges_nearest_the_defect_in_the_clean_stack_eV": {"valence": -2.91}, "bader_charges": {"H312": -0.34, "Ti65": 1.67, "Ti87": 1.69, "Ti86": 1.68, "Ti57": 1.7}, "their_changes_from_the_clean_stack": {"Ti65": -0.04, "Ti87": -0.04, "Ti86": -0.03, "Ti57": -0.03}, "spin_on_the_near_atoms_muB": 0.0, "shift_of_the_oxide's_bands_eV_by_distance_from_that_interface": {"5 Å": 0.0, "8 Å": -0.01, "11 Å": -0.02, "15 Å": -0.02, "18 Å": -0.01}}}, "run_times": ["survey of an interstitial's places with the learned potential PET-MAD (312 atoms): 92 s on 16 vCPUs (AMD EPYC).", "search of the defect's forms with the learned potential PET-MAD (312 atoms): 298 s on 16 vCPUs (AMD EPYC).", "relaxation with r²SCAN, 9 runs (311 to 312 atoms): 142 to 902 s each on 16 vCPUs (AMD EPYC, Intel Xeon).", "single point with r²SCAN, 4 runs (311 to 312 atoms): 372 to 962 s each on 32 vCPUs (AMD EPYC).", "relaxations with a learned potential, and not DFT (312 atoms): 6 s on one shared H100.", "single point with HSE06 (311 atoms): 339 s on one H100.", "single point with HSE06 (312 atoms): 331 s on one H200.", "single point with LAK, 2 runs (311 to 312 atoms): 738 to 1,654 s each on 32 vCPUs (AMD EPYC).", "single point with PBEsol, 2 runs (311 to 312 atoms): 500 to 1,139 s each on 32 vCPUs (AMD EPYC, Intel Xeon)."]}